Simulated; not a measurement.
{"formula": "KLiTe", "space_group": "P4/nmm", "property": "electronic permittivity and Born charges", "method": {"name": "HSE06 perturbation theory, with the ions held, on the structure from r²SCAN+rVV10", "program": "dft", "known_error": "In our tests of HSE06 on 19 crystals without moments, the electronic permittivity was typically 2% from the measured one, and at worst 35% too low."}, "notes": ["The indices and the reflectance, at normal incidence, hold well below the gap and above the vibrations, and the polarisability is by Clausius and Mossotti's relation. A single permittivity is a mean over directions, and the single index and the reflectance follow from the mean electronic permittivity. The principal indices are listed lowest first, and the birefringence is their spread.", "Tensors have x along a and y in the plane of a and b, and a Born tensor is that of the atom at its site's listed position, with a row for each direction of the field.", "The structure's stability wasn't tested in HSE06.", "The values leave out spin–orbit coupling.", "The remaining notes are on the crystal's structure and ground state.", "The gap in r²SCAN+rVV10 is typically 20 to 30% too narrow, by our tests.", "With spin–orbit coupling a gap in r²SCAN+rVV10 is usually too narrow, so it needn't be nearer the real one than the gap without."], "caution": "The crystal's structure or ground state is in some doubt; see the notes after the results.", "values": {"electronic_permittivity": 4.15, "refractive_index": 2.04, "principal_refractive_indices": [1.989, 2.061, 2.061], "birefringence": 0.072, "reflectance_below_the_gap": 0.117, "electronic_polarisability_Å3_per_formula_unit": 10.8, "electronic_permittivity_tensor": [[4.25, 0, 0], [0, 4.25, 0], [0, 0, 3.96]], "born_charges_e": [{"site": "K", "mean": 1.12, "tensor": [[1.07, 0, 0], [0, 1.07, 0], [0, 0, 1.23]]}, {"site": "Li", "mean": 0.89, "tensor": [[1.04, 0, 0], [0, 1.04, 0], [0, 0, 0.6]]}, {"site": "Te", "mean": -2.02, "tensor": [[-2.11, 0, 0], [0, -2.11, 0], [0, 0, -1.83]]}]}, "structure": {"origin_choice": 2, "cell": {"a": 4.806, "c": 7.647}, "sites": [["K", "2c", 0.25, 0.25, 0.3355], ["Li", "2a", 0.75, 0.25, 0], ["Te", "2c", 0.25, 0.25, 0.7999]], "relaxed_in": "r²SCAN+rVV10", "starting_structure": "a measured one from the Crystallography Open Database"}, "ground_state": {"method": "r²SCAN+rVV10", "program": "dft", "energy_above_hull_meV_per_atom": 0, "magnetic_order": "none"}, "notes_on_the_results": {"notes": ["The remaining notes are on the crystal's structure and ground state.", "Learned potentials relaxed some other structures of this formula and put them higher, and DFT didn't calculate them, so one may still be lower."]}, "run_times": {"this_property": ["HSE06 single point (6 atoms, 18 k-points): 8 s on 16 vCPUs (Intel Xeon).", "HSE06 DFPT permittivity and Born charges with their ground state (6 atoms, 18 k-points, 144-point k-mesh for the field's response in a reduced basis, 256-point k-mesh for the sum of the electric susceptibility, 18-point k-mesh for the exact exchange in that response): 5.6 min on 16 vCPUs (Intel Xeon).", "Together these used 91 vCPU-minutes."]}}